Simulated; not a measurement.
{"formula": "C2H7NO3S", "space_group": "P2_1/c", "property": "orbital make-up of the electronic states", "method": {"name": "r²SCAN+rVV10, with Löwdin's projections of the states", "program": "our DFT code", "known_error": "In our tests on 61 crystals, our DFT code and VASP agreed within 0.05 eV on a centre and 1 point on a share nine times in ten, but another choice of orbitals often changes a share by 10 to 60% of itself, and typically moves a centre by 0.1 eV, or by 0.3 for an early metal's d and 0.7 for a metal's p."}, "notes": ["Our DFT code projects the states on free atoms' orbitals, made orthogonal by Löwdin's method, and our own script averages over energy, so counts and shares are approximate.", "A shell's centre is the mean energy of the middle 80% of its filled states, over all its element's atoms, and its marks are the means around their 10% and 90% points. Its count includes its share of the bonds, so a formally empty shell has one too.", "What a shell has below the lowest energy that is counted, as in the 2s bands of N, O and F, is left out, so its count can be short.", "Energies are from the valence-band top, and states are counted down to −12 eV. A shell may have gaps between its marks, so its centre is a mean and needn't be a level. Weight in a distant band can pull a mark far out, and the centre too.", "The shares of the highest filled and the lowest empty state are means over any states that are degenerate with them. Those within 0.3 eV can differ, since a flatter band nearby can outweigh that state.", "The remaining notes are on the crystal's structure and ground state.", "In a crystal of molecules, the gap in r²SCAN+rVV10 was typically 35 to 45% narrower than by G₀W₀ in our tests."], "caution": "Some of these results are doubtful; see the notes after them.", "values": {"filled_shells": {"C 2p": {"electrons_per_atom": 3.1, "centre_eV": -4.69, "lower_mark_eV": -8.3, "upper_mark_eV": -1.8}, "H 1s": {"electrons_per_atom": 0.6, "centre_eV": -5.6, "lower_mark_eV": -9.7, "upper_mark_eV": -2.7}, "O 2p": {"electrons_per_atom": 4.9, "centre_eV": -2.31, "lower_mark_eV": -6.1, "upper_mark_eV": -0.3}, "N 2p": {"electrons_per_atom": 4.0, "centre_eV": -6.7, "lower_mark_eV": -9.0, "upper_mark_eV": -3.4}, "S 3p": {"electrons_per_atom": 1.5, "centre_eV": -5.79, "lower_mark_eV": -9.5, "upper_mark_eV": -3.7}}, "shares_within_0.3_eV_of_the_valence_band_top_percent": {"O 2p": 96, "N 2p": 2, "C 2p": 1, "the rest": 1}, "shares_within_0.3_eV_of_the_conduction_band_bottom_percent": {"H 1s": 40, "C 2p": 9, "O 2p": 4, "S 3p": 3, "N 2p": 1, "the rest": 43}, "shares_of_the_highest_filled_state_percent": {"O 2p": 96, "N 2p": 2, "C 2p": 1, "the rest": 1}, "shares_of_the_lowest_empty_state_percent": {"H 1s": 41, "C 2p": 9, "O 2p": 3, "S 3p": 2, "N 2p": 1, "the rest": 44}}, "structure": {"cell": {"a": 5.285, "b": 11.626, "c": 7.438, "beta": 93.74}, "sites": [["C", "4e", 0.1628, 0.0541, 0.3103], ["C", "4e", 0.2959, 0.5614, 0.8246], ["H", "4e", 0.0391, 0.5455, 0.2299], ["H", "4e", 0.0372, 0.6417, 0.6425], ["H", "4e", 0.1838, 0.101, 0.4377], ["H", "4e", 0.2399, 0.6083, 0.9426], ["H", "4e", 0.3071, 0.7162, 0.6912], ["H", "4e", 0.3042, 0.6017, 0.5526], ["H", "4e", 0.5015, 0.5516, 0.8342], ["O", "4e", 0.1504, 0.2477, 0.6441], ["O", "4e", 0.2697, 0.0827, 0.9762], ["O", "4e", 0.4365, 0.6596, 0.2903], ["N", "4e", 0.2309, 0.6352, 0.6656], ["S", "4e", 0.2946, 0.1455, 0.1477]], "relaxed_in": "r²SCAN+rVV10", "starting_structure": "a measured one from the Crystallography Open Database"}, "ground_state": {"method": "r²SCAN+rVV10", "program": "our DFT code", "energy_above_hull_meV_per_atom": 105, "magnetic_order": "none"}, "notes_on_the_results": {"notes": ["The rest of the states lies in shells that aren't named, such as most elements' outer s, or in no orbital, as between the atoms. At the conduction-band bottom it is so large that the named shells are a poor description.", "The remaining notes are on the crystal's structure and ground state.", "Its volume ends 6% smaller and its cell's c ends 6% shorter than in the measured structure from which it began. The calculation leaves out thermal and zero-point expansion."]}, "run_times": {"this_property": ["Our DFT code, r²SCAN+rVV10 single point with density of states (56 atoms, 60 k-points, 440-point k-mesh for the density of states): 89 s on 16 vCPUs (Intel Xeon)."]}}